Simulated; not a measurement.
{"formula": "Na2NbO2(AsO4)", "space_group": "C2/c", "property": "band gap", "method": {"name": "HSE06, without phonons or spin–orbit coupling, but for the values that name the coupling", "program": "dft"}, "notes": ["Coordinates of k are in the reciprocal axes of the conventional cell."], "structure": {"cell": {"a": 14.528, "b": 10.821, "c": 7.299, "beta": 108.58}, "sites": [["Na", "4e", 0, 0.0068, 0.25], ["Na", "4e", 0, 0.456, 0.25], ["Na", "8f", 0.1414, 0.2107, 0.0614], ["Nb", "8f", 0.2104, 0.4989, 0.6124], ["As", "8f", 0.1281, 0.1887, 0.5472], ["O", "8f", 0.0167, 0.1426, 0.5283], ["O", "8f", 0.0991, 0.419, 0.0578], ["O", "8f", 0.1324, 0.3433, 0.5048], ["O", "8f", 0.1615, 0.1188, 0.3706], ["O", "8f", 0.2039, 0.1581, 0.7756], ["O", "8f", 0.2392, 0.4496, 0.8743]], "relaxed_in": "r²SCAN", "starting_structure": "a measured one from the Crystallography Open Database"}, "values": {"band_gap_eV": 5.0, "gap_type": "direct", "valence_top_at": "zone-boundary point k = (1, 0, 0)", "conduction_bottom_at": "zone-boundary point k = (1, 0, 0)", "least_direct_gap_eV": 5.0, "band_gap_with_spin_orbit_eV": 5.0}, "ground_state": {"method": "r²SCAN", "program": "dft", "energy_above_hull_meV_per_atom": 0, "band_gap_eV": 3.83, "magnetic_order": "none"}, "notes_on_the_results": {"notes": ["The valence bands are as high at the zone-boundary point k = (0.5, 0.5, −0.5), to within 0.01 eV.", "Spin–orbit coupling doesn't change the gap in r²SCAN on this structure, and so is taken not to change HSE06's."], "on_the_method": {"known_error": "In our tests on 35 oxides of early transition metals to which it gave over 4 eV, HSE06's gap was always wider than the measured one, mostly an edge of absorption, by 1.0 eV on average."}}, "run_times": {"this_property": ["HSE06 single point with band energies (40 atoms, 12 k-points, bands at 3 k-points): 42 s on 16 vCPUs (AMD EPYC).", "r²SCAN+SOC single point with band energies (40 atoms, 24 k-points, with a search for the band edges over many further k-points): 28 s on 16 vCPUs (AMD EPYC).", "Together these used 19 vCPU-minutes.", "Of these, the runs added for a study of the band edges with spin–orbit coupling (methods run: r²SCAN+SOC) used 7.5 vCPU-minutes.", "A calculation may also rest on runs that weren't added for it."]}}